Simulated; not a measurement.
{"formula": "Rb3Cd2MnCl9", "space_group": "P-3m1", "property": "magnetocrystalline anisotropy and orbital moments", "method": {"name": "r²SCAN with spin–orbit coupling, in the projected form, by second variation", "program": "dft", "known_error": "On insulators with first-row d³ or high-spin d⁵ ions in our tests, it missed the measured anisotropy by up to 0.35 meV per magnetic atom. On eight of those in the DFT code, second variation missed by up to 0.13 meV, which was half of that crystal's measured value, and gave the wrong sign for one with a tiny anisotropy. r²SCAN has no unique form for spins that can tilt. On 60 random magnets with small cells, in the DFT code but with older PAW data and coarser k-meshes, the spin–orbit part in its multicollinear form, which we trust less, differed from the projected form's by a median of 21%, and had the other sign for 6. In the projected form, second variation came within 10% of self-consistent runs for 56 of the 58 of those that had both."}, "notes": ["These values belong to the calculated collinear order, which may well not be the real one, and another order would have others.", "Spin–orbit coupling is added to the collinear state by second variation. In r²SCAN the spin moments within atomic spheres are Mn ±4.41 μB. This calculation leaves out the U, so its moments and gap differ from the ground state's. Without spin–orbit coupling, and on a rough k-mesh, the gap is about 2.1 eV.", "The anisotropy is for 0 K, and includes the dipolar energy. We haven't tested the orbital moments against measurements.", "The remaining notes are on the crystal's structure and ground state.", "In our tests on five chlorides and bromides, the gap in r²SCAN with a U was up to 1.5 eV too narrow.", "r²SCAN+U+rVV10 can choose the wrong magnetic order, or give one to a crystal that really has none."], "caution": "Some of these results are doubtful; see the notes after them.", "values": {"anisotropy_constant_MJ_per_m3": 0.0026, "anisotropy_energy_meV_per_magnetic_atom": 0.0066, "easy_axis": "a", "hard_axis": "[0.50 1 0.10]", "direction_is_clear_of_the_known_error": false, "orbital_moments_μB": {"spins along a": {"Mn": 0.004}, "spins along [−0.10 −0.19 1]": {"Mn": 0.004}}}, "structure": {"cell": {"a": 7.249, "c": 8.881}, "sites": [["Rb", "1a", 0, 0, 0], ["Rb", "2d", "1/3", "2/3", 0.3326], ["Cd", "2d", "1/3", "2/3", 0.8285], ["Mn", "1b", 0, 0, 0.5], ["Cl", "3e", 0.5, 0, 0], ["Cl", "6i", 0.1635, 0.8365, 0.6625]], "relaxed_in": "r²SCAN+U+rVV10 (U = 1.7 eV on Mn)", "starting_structure": "a calculated one from the Alexandria database"}, "ground_state": {"method": "r²SCAN+U+rVV10", "program": "dft", "energy_above_hull_meV_per_atom": 16, "magnetic_order": "antiferromagnetic"}, "notes_on_the_results": {"notes": ["In the calculated order, spins are opposed in 2/3 of the Mn–Mn pairs at 7.25 Å and in all at 8.88 Å. The real crystal's pattern can be another.", "The easiest direction comes out as a. Spins along [−0.10 −0.19 1] cost 0.0066 meV per magnetic atom more, and along [0.50 1 0.10], the hardest, 0.0168. The barrier between the first two is K = 0.0026 MJ/m³. K is less than semilocal functionals usually miss by in an insulator, so which direction is easier isn't settled. The order has less symmetry than the crystal, and this is for the domain whose spins are reversed by the shortest step along [110] and kept by that along a.", "In meV per magnetic atom, the energy along [−0.10 −0.19 1] less that along a is made of +0.0001 from spin–orbit coupling in second variation and +0.0065 from the dipolar fields between the atoms (without a sample's shape). Half the change in each element's spin–orbit energy is Rb +0.0000, Cd −0.0002, Mn +0.0007, Cl −0.0004. That splits what two elements cause together equally between them, and would add up to the first part if second order were exact.", "Orbital moments are means over a site's atoms, projected on orthogonalised (Löwdin) atomic orbitals, in second variation, and positive where parallel to the atom's spin.", "The dipolar part is summed over the spin density of the run without spin–orbit coupling. It leaves out each atom's field on itself, taking an atom to be all the points that lie nearest to it. With touching spheres as the atoms, it would be +0.0064 meV per magnetic atom, in place of +0.0065.", "In its projected form, r²SCAN sees the spin density only along the direction that is being tested, so a tilt of the spins away from that direction has no exchange field.", "The finest k-mesh has 128 points, with a smearing of 0.05 eV. The directions are compared by their free energies at that smearing. The PAW data and the cutoff, of 528 eV, are the defaults of the DFT code."]}, "run_times": {"this_property": ["r²SCAN single point (30 atoms, 16 k-points, spin-polarised): 17 s on 8 vCPUs (Intel Xeon).", "NumPy and SciPy, dipolar sum over the spin density: 19 s on 8 vCPUs (Intel Xeon).", "r²SCAN single point with force-theorem magnetic anisotropy, continued from the converged state, 2 runs (30 atoms, 16 k-points, spin-polarised): 67 s and 3.0 min (128-point k-mesh for the non-self-consistent bands) on 8 vCPUs (Intel Xeon).", "Together these used 37 vCPU-minutes."]}}